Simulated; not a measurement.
{"formula": "CaSn(SO4)2", "space_group": "P-3m1", "property": "effective masses", "method": {"name": "r²SCAN without spin–orbit coupling or phonons, as the bare bands' conductivity masses, averaged over each edge's carriers at 300 K", "program": "The DFT code and BoltzTraP2 26.3.1", "known_error": "We have no test on bands as narrow as its holes', whose masses depend strongly on the functional, and whose real carriers often hop as small polarons, while in our tests the electrons' masses of 12 semiconductors were 8% off HSE06's."}, "notes": ["A carrier's mass is the harmonic mean over directions.", "The distance to the next band is the least at one k-point, among the states within 0.1 eV of the edge.", "Spin–orbit coupling on its heavy atoms can change the masses markedly.", "The remaining notes are on the crystal's structure and ground state.", "The gap in r²SCAN is typically 20 to 30% too narrow, by our tests."], "structure": {"cell": {"a": 5.252, "c": 7.446}, "sites": [["Ca", "1a", 0, 0, 0], ["Sn", "1b", 0, 0, 0.5], ["S", "2d", "1/3", "2/3", 0.1841], ["O", "2d", "1/3", "2/3", 0.9878], ["O", "6i", 0.1792, 0.8208, 0.2511]], "relaxed_in": "r²SCAN", "starting_structure": "a calculated one from the Alexandria database"}, "values": {"electron_mass_mₑ": 1.7, "electron_masses_by_direction_mₑ": {"in the ab plane": 1.1, "along c": 19}, "electron_density_of_states_mass_mₑ": 6.0, "effective_density_of_conduction_states_at_300_K_per_cm3": 3.7e+20, "conduction_bottom_at": "M", "distance_to_the_next_conduction_band_eV": 0.88, "hole_mass_mₑ": 3.8, "hole_masses_by_direction_mₑ": {"in the ab plane": 2.9, "along c": 11}, "hole_density_of_states_mass_mₑ": 7.1, "effective_density_of_valence_states_at_300_K_per_cm3": 4.7e+20, "valence_top_at": "H", "distance_to_the_next_valence_band_eV": 0.8}, "ground_state": {"method": "r²SCAN", "program": "dft", "energy_above_hull_meV_per_atom": 130, "magnetic_order": "none"}, "run_times": {"this_property": ["r²SCAN single point with band energies, 2 runs (12 atoms, 75 k-points): 6 s (bands at 1 k-point) and 11 s (bands at 50 k-points) on 4 vCPUs (AMD EPYC).", "r²SCAN single point with band energies, 4 runs (12 atoms, 75 k-points): from 5 s (bands at 132 k-points) to 10 s (bands at 320 k-points) on 16 vCPUs (AMD EPYC), summing to 31 s.", "BoltzTraP2, band interpolation and Boltzmann transport (12 atoms, 3 bands, 359 irreducible k-points): 5 s on 4 vCPUs (Intel Xeon).", "Together these used 9.7 vCPU-minutes."]}}